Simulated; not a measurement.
{"formula": "YAg2", "space_group": "I4/mmm", "property": "relaxed structure and ground state", "method": {"name": "revPBE", "program": "dft", "in_general": "The crystal is relaxed with density functional theory in a plane-wave PAW code, using revPBE, a GGA functional, with spin. DFT starts from a learned potential's guess (PET-MAD or PET-OMat) where that lies near the starting structure, and from the starting structure too where the guess goes far. A few collinear magnetic orders are tried wherever a moment survives, and the relaxation keeps the starting symmetry unless such an order lowers it. All this is at 0 K, for perfectly ordered crystals, without zero-point energy, spin–orbit coupling, a Hubbard U or long-range dispersion forces."}, "structure": {"cell": {"a": 3.785, "c": 9.344}, "sites": [["Y", "2a", 0, 0, 0], ["Ag", "4e", 0, 0, 0.3308]], "relaxed_in": "revPBE", "starting_structure": "a calculated one from the Materials Project", "before_relaxation": {"space_group": "I4/mmm", "cell": {"a": 3.72, "c": 9.217}, "sites": [["Y", "2a", 0, 0, 0], ["Ag", "4e", 0, 0, 0.3293]]}}, "values": {"volume_Å3_per_atom": 22.31, "density_g_per_cm3": 7.56, "formation_energy_eV_per_atom": -0.332, "band_gap_eV": 0.0, "magnetic_order": "none"}, "notes_on_the_results": {"notes": ["Relaxed YAg₂: space group I4/mmm, 3 atoms in the primitive cell, 22.31 Å³ per atom, 7.56 g/cm³", "Neighbours: Y has 10 Ag (2 at 3.09 and 8 at 3.11 Å). Ag has 5 Ag (4 at 3.07 and 1 at 3.16 Å) and 5 Y (1 at 3.09 and 4 at 3.11 Å). The shortest Y–Y distance is 3.79 Å.", "Formation energy: −0.332 eV per atom, from hcp Y (space group P6_3/mmc) and fcc Ag (space group Fm-3m).", "Magnetism: no moments. No lower state came from starting with parallel or opposed spins.", "Band gap (revPBE): none, so it is a metal. The density of states at the Fermi level, averaged over about 0.1 eV, is 0.42 per eV per atom."]}, "run_times": {"this_calculation": ["revPBE single point, 9 runs: from 3 s (3 atoms, 512 k-points, light settings) to 11 s (6 atoms, 288 k-points, spin-polarised, light settings) on 4 vCPUs (AMD EPYC), summing to 50 s.", "revPBE relaxation, 2 runs (3 atoms): 6 s (576 k-points, 5 steps) and 12 s (3,087 k-points, 4 steps) on 4 vCPUs (AMD EPYC).", "revPBE single point with band energies (3 atoms, 864 k-points, bands at 284 k-points): 7 s on 4 vCPUs (AMD EPYC).", "Together these used 5.0 vCPU-minutes."]}}